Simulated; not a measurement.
{"fragment": "RhF6", "formula": "RhF6", "face": "MnP-type RhSi(011)", "about": "Part of a network of reactions for the thermal atomic layer deposition of RhSi on itself. The slab was cut from the crystal at rev-vdW-DF2's lattice (a = 5.570, b = 3.107, c = 6.393 Å), and is 7.0 Å thick, with its lowest 50% of atoms held and Si outermost. In rev-vdW-DF2 it had the lowest surface energy of 38 endings of 9 low-index faces that aren't polar, each in its smallest cell, at chemical potentials midway between those of the film's equilibria with its two neighbouring solids. In rev-vdW-DF2's tests of this slab with Cl, CO and an adatom, a finer k-mesh than the energies' moved an energy of adsorption by up to 0.02 eV (1.2%), and more held layers by 0.05 eV (3.8%), where the percentages are of those energies' mean size. The film is taken to be this form of the crystal, though it may grow in another, or be amorphous.", "method": "Plane-wave PAW DFT. rev-vdW-DF2 made the structures and vibrations, from starts that learned potentials proposed, and r²SCAN+rVV10, optB88-vdW and RPBE are single points on those structures. optB88-vdW is close kin to rev-vdW-DF2, so their agreement shows little, and RPBE has no dispersion, so it binds large fragments too weakly. A star marks what is adsorbed. Each fragment is alone in its cell on a clean face, where a film that grows is crowded and rough. Energies are electronic, with no zero-point energy unless they say so. The slab is Rh48Si48, with its lowest 48 atoms held, in a cell of 1.58 nm² by 25 Å, with a dipole correction. Its k-mesh is 2×2 shifted for structures and 2×2 shifted for energies, which are extrapolated from a Gaussian smearing of 0.2 eV. Each energy had a search for lower electronic states. rev-vdW-DF2's also tested for a magnet, and the other methods have spin only where it found one. Free molecules and solids were relaxed in rev-vdW-DF2 too, in cells and meshes of their own, and each method has one cutoff for them and the slab. Atoms count as bonded within 1.22 times the sum of their covalent radii plus 0.1 Å, and hollows of different stacking aren't told apart. Wavenumbers are with the slab held still, so by the reduced mass the stretch of a bond to one of its atoms is too low, by up to about half where that atom is much the lighter.", "search": "The learned potential PET-MAD relaxed 112 starts, which were made by bringing the free molecule down onto the face, so a form that lies behind a barrier isn't among them. It then tried 96 changes to the lowest. Another learned potential relaxed 144 more starts. DFT relaxed 5 of the proposed structures. Its metal stayed off the slab. ", "known_errors": ["Against 9 binding energies of H, O and small molecules on Ru, Rh and Ir, derived from measurements, the mean absolute error was 0.33 eV (29% of the mean size) in rev-vdW-DF2, 0.49 (43%) in r²SCAN+rVV10, 0.33 (29%) in optB88-vdW and 0.29 (25%) in RPBE. In rev-vdW-DF2, all of them were too strong. RPBE's error is mostly that of NH₃ and two alkanes, which it binds too weakly or not at all. In rev-vdW-DF2, 7 differences between them of over 0.2 eV (0.61 on average) were 25% off, and 100% had the right sign. So rev-vdW-DF2 missed our pass mark (0.2 eV and 25%, with differences under 50% off and 85% right in sign). Trends between faces are barely tested. No measured case had a halogen, a precursor or a large ligand, or was on Mo or a compound.", "In all 26 whole reactions that were checked against tabulated enthalpies (of metal halides, carbonyls and RuO₄), all four methods put the way from the gaseous precursor to the film too far uphill, by a mean 1.6 to 1.9 eV a molecule (47% to 57% of the mean size). Their spread doesn't show this error, and how it's shared among the steps is unknown.", "A random 75 early fragments were searched again, about three times as hard and from another seed. In rev-vdW-DF2 that found a state over 0.1 eV lower (3% of a mean formation energy) in 6 of them, by at most 0.8 eV. The larger ones among them had had about 50 to 65 starts on PET-MAD, where later ones have 112."], "first_starts_that_became_something_else_on_PET-MAD": {"RhF5* + F*": 35, "RhF4* + 2 F*": 25, "RhF3* + 3 F*": 10, "RhF2* + 4 F*": 4, "others": 1}, "adsorption_energy_eV": {"reaction": "RhF6(g) → RhF6*", "unpaired_electrons_in_the_gas": 3, "rev-vdW-DF2": -6.28, "r²SCAN+rVV10": -6.87, "optB88-vdW": -6.59, "RPBE": -5.44, "range": "1.43 eV, 23% of their mean size (0.59 eV without RPBE)", "signs": "agree"}, "formation_energy_eV": {"reaction": "Rh(solid) + 6 HF(g) → RhF6* + 3 H2(g)", "rev-vdW-DF2": 1.01, "r²SCAN+rVV10": 0.44, "optB88-vdW": 0.35, "RPBE": 1.91, "range": "1.56 eV, 168% of their mean size (0.66 eV without RPBE)", "signs": "agree"}, "desorption": {"about": "Whole, by detailed balance with an ideal gas, assuming that every collision sticks with no barrier, on 15 sites a nm². It may react sooner. The adsorbate's atoms vibrate harmonically on a rigid slab, with imaginary modes and those under 50 cm⁻¹ raised to that, which understates the entropy of what is loosely bound.", "°C": [200, 300, 400], "rev-vdW-DF2_zero_point_change_on_adsorbing_eV": -0.02, "free_energy_of_adsorption_at_10_Pa_eV": {"rev-vdW-DF2": [-5.09, -4.86, -4.62], "r²SCAN+rVV10": [-5.68, -5.44, -5.21], "optB88-vdW": [-5.4, -5.16, -4.93], "RPBE": [-4.25, -4.02, -3.78]}, "log10_rate_constant_per_s": {"rev-vdW-DF2": [-50.5, -39.0, -31.0], "r²SCAN+rVV10": [-56.8, -44.2, -35.4], "optB88-vdW": [-53.8, -41.7, -33.3], "RPBE": [-41.6, -31.6, -24.7], "range": [15.2, 12.6, 10.7], "range_without_RPBE": [6.3, 5.2, 4.4]}}, "in_rev-vdW-DF2": {"bonded": "F to 1 Si (×2); F to 1 Rh", "bonds_to_the_slab_Å": {"F5–Si(s)": [1.67], "F6–Si(s)": [1.67], "F7–Rh(s)": [2.26]}, "own_bonds_Å": {"Rh1–F2": 1.87, "Rh1–F3": 1.88, "Rh1–F4": 1.87, "Rh1–F5": 2.25, "Rh1–F6": 2.23, "Rh1–F7": 2.0}, "bader_charge_e": -2.07, "bader_charges_e": {"Rh1": 1.7, "F2": -0.49, "F3": -0.51, "F4": -0.49, "F5": -0.82, "F6": -0.82, "F7": -0.63}, "work_function_eV": {"clean": 4.84, "with_it": 6.61}, "d_band_centre_of_the_bonded_atoms_when_clean_eV": -2.07, "moment_of_the_cell_μB": 0.58, "largest_move_of_a_slab_atom_Å": 0.2, "wavenumbers_cm-1": "34 50 71 76 106 110 170 178 188 191 201 213 241 263 293 424 525 528 601 614 622", "poses_and_their_eV_above_it_on_the_structures_mesh": [["F to 1 Si (×2); F to 1 Rh", 0.0], ["F to 1 Si (×2); F to 1 Rh", 0.14], ["F to 1 Rh; F to 1 Si (×2)", 0.14], ["Rh to 1 Si; F to 1 Si (×3)", 0.15]], "structure_Å": "Rh1 0.00 0.00 2.89; F2 -0.42 -1.61 3.74; F3 -0.93 1.07 4.12; F4 1.67 0.21 3.71; F5 -1.97 -0.34 1.86; F6 0.59 1.88 1.84; F7 0.88 -1.05 1.43; Si(s) -2.00 -0.49 0.20; Si(s) 0.45 2.08 0.19; Rh(s) 0.27 -0.27 -0.60"}, "run_times": ["a search for a fragment's poses with the learned potential PET-MAD (103 atoms): 1,405 s on 16 vCPUs (AMD EPYC).", "relaxations with a learned potential, and not DFT (103 atoms): 25 s on one shared H100.", "rev-vdW-DF2 relaxation of a slab, 6 runs (96 to 103 atoms): 34 to 635 s each on 16 vCPUs (AMD EPYC).", "rev-vdW-DF2 single point on a slab, with a search for lower electronic states, 3 runs (96 to 103 atoms): 30 to 563 s each on 16 vCPUs (AMD EPYC).", "r²SCAN+rVV10 single point on a slab, with a search for lower electronic states, 2 runs (96 to 103 atoms): 138 to 464 s each on 16 vCPUs (AMD EPYC).", "optB88-vdW single point on a slab, with a search for lower electronic states, 2 runs (96 to 103 atoms): 26 to 252 s each on 16 vCPUs (AMD EPYC).", "RPBE single point on a slab, with a search for lower electronic states, 2 runs (96 to 103 atoms): 19 to 462 s each on 16 vCPUs (AMD EPYC, Intel Xeon).", "rev-vdW-DF2 force constants of an adsorbate by finite differences in the DFT code, 2 runs (103 atoms): 873 to 2,493 s each on 16 vCPUs (AMD EPYC, Intel Xeon)."]}